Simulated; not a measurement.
{"formula": "K2Ba3Cu2Sb2S10", "space_group": "C2/m", "property": "Seebeck coefficient against doping and temperature", "of": {"carriers": "holes"}, "method": {"name": "Boltzmann equation at a constant relaxation time, on r²SCAN's bands with spin–orbit coupling and without rVV10", "program": "The DFT code and BoltzTraP2 26.3.1", "known_error": "In our only tests with gaps over 1 eV in r²SCAN, on three oxides and TiCoSb, whose gaps reach 2.2 eV, it fell short of all 14 measured coefficients, typically by a third. Our checks add no k-points between the lines that a note describes, so a value can occasionally be off by several times what they show, above all where many bands cross near an edge, as in a supercell."}, "notes": ["Each mass is that of one parabolic band with as many holes and the same conductivity or Seebeck coefficient.", "The values without an axis are for grains of all orientations side by side. In so low a symmetry the axes are the conductivity's principal ones, which are found anew at each doping and temperature.", "While one sign of carrier conducts, the coefficient depends on how the relaxation time changes with energy, and not on its length. The second set of values has scattering in proportion to the density of states, which in doped crystals missed measurements by more, nearly always falling short, and sometimes had the wrong sign.", "The highest power factor is sought among the dopings of 10¹⁷ to 10²¹ per cm³ that give the coefficient the carriers' own sign, and leave the Fermi level within 0.5 eV of the gap.", "Doping only moves the Fermi level in the static crystal's bands, which is crude at 10²¹ per cm³. Phonon drag and polarons are left out, and whether the crystal can be so doped or so heated isn't calculated.", "The remaining notes are on the crystal's structure and ground state.", "r²SCAN+rVV10 puts Cu's and Ag's filled d levels too high, so such a compound's gap is typically 0.6 to 1.1 eV too narrow, and can close."], "caution": "Some of these results are doubtful; see the notes after them.", "values": {"net_doping_per_cm3": [1e+18, 1e+19, 1e+20, 1e+21], "seebeck_coefficient_microvolt_per_K": {"300 K": [658, 460, 261, 68], "600 K": [707, 509, 310, 110], "900 K": [720, 542, 344, 147]}, "seebeck_coefficient_with_scattering_by_density_of_states_microvolt_per_K": {"300 K": [644, 446, 249, 73], "600 K": [700, 501, 303, 102], "900 K": [694, 528, 330, 128]}, "seebeck_coefficient_by_axis_microvolt_per_K": {"best conducting": {"300 K": [667, 469, 271, 78], "600 K": [713, 514, 316, 111], "900 K": [722, 541, 342, 141]}, "second": {"300 K": [639, 440, 242, 47], "600 K": [693, 494, 296, 102], "900 K": [723, 540, 343, 154]}, "third": {"300 K": [647, 448, 248, 26], "600 K": [697, 499, 300, 119], "900 K": [702, 554, 358, 177]}}, "conductivity_over_relaxation_time_1e18_per_ohm_m_s": {"300 K": [0.01, 0.1, 0.99, 7.8], "600 K": [0.0077, 0.077, 0.75, 6.2], "900 K": [0.006, 0.059, 0.58, 4.9]}, "conductivity_over_relaxation_time_by_axis_1e18_per_ohm_m_s": {"best conducting": {"300 K": [0.02, 0.19, 1.9, 17], "600 K": [0.016, 0.16, 1.6, 13], "900 K": [0.013, 0.12, 1.2, 10]}, "second": {"300 K": [0.0076, 0.075, 0.73, 4.6], "600 K": [0.005, 0.049, 0.48, 3.5], "900 K": [0.0037, 0.037, 0.36, 2.9]}, "third": {"300 K": [0.0033, 0.033, 0.32, 1.9], "600 K": [0.0022, 0.022, 0.21, 1.6], "900 K": [0.0018, 0.017, 0.17, 1.4]}}, "undoped_seebeck_coefficient_microvolt_per_K": {"900 K": -379}, "undoped_seebeck_coefficient_with_scattering_by_density_of_states_microvolt_per_K": {"900 K": -527}, "undoped_seebeck_coefficient_by_axis_microvolt_per_K": {"best conducting": {"900 K": -316}, "second": {"900 K": -622}, "third": {"900 K": -311}}, "undoped_conductivity_over_relaxation_time_1e18_per_ohm_m_s": {"900 K": 0.0013}, "undoped_conductivity_over_relaxation_time_by_axis_1e18_per_ohm_m_s": {"best conducting": {"900 K": 0.0025}, "second": {"900 K": 0.00083}, "third": {"900 K": 0.00068}}, "undoped_carriers_of_each_sign_per_cm3": {"900 K": 6.8e+16}, "fermi_level_below_the_valence_band_top_eV": {"300 K": [-0.15, -0.09, -0.02, 0.07], "600 K": [-0.34, -0.22, -0.09, 0.06], "900 K": [-0.54, -0.37, -0.18, 0.02]}, "conductivity_mass_in_electron_masses": {"300 K": [2.8, 2.8, 2.8, 3.6], "600 K": [3.7, 3.7, 3.7, 4.6], "900 K": [4.8, 4.8, 4.8, 5.8]}, "seebeck_mass_in_electron_masses": {"300 K": [3.6, 3.6, 3.5, 2.3], "600 K": [2.6, 2.6, 2.6, 2.0], "900 K": [2.3, 2.3, 2.2, 2.0]}, "highest_power_factor_over_relaxation_time_1e10_W_per_m_K2_s": {"300 K": 8.0, "600 K": 10, "900 K": 11}, "doping_at_that_power_factor_per_cm3": {"300 K": 3e+20, "600 K": 4e+20, "900 K": 6e+20}, "seebeck_coefficient_at_that_power_factor_microvolt_per_K": {"300 K": 183, "600 K": 190, "900 K": 192}, "gap_of_these_bands_eV": 1.46}, "structure": {"cell": {"a": 15.725, "b": 7.275, "c": 9.195, "beta": 115.26}, "sites": [["K", "4i", 0.2901, 0, 0.0646], ["Ba", "2a", 0, 0, 0], ["Ba", "4i", 0.1668, 0, 0.5083], ["Cu", "4h", 0, 0.2943, 0.5], ["Sb", "4i", 0.4319, 0, 0.7851], ["S", "4i", 0.381, 0, 0.4943], ["S", "8j", 0.066, 0.148, 0.7383], ["S", "8j", 0.172, 0.2542, 0.214]], "relaxed_in": "r²SCAN+rVV10", "starting_structure": "a calculated one from the Open Quantum Materials Database"}, "ground_state": {"method": "r²SCAN+rVV10", "program": "dft", "energy_above_hull_meV_per_atom": 4, "magnetic_order": "none"}, "notes_on_the_results": {"notes": ["The undoped crystal's own electrons and holes change the coefficient by 10 μV/K or more up to 10¹⁸ per cm³ at 900 K, and the second set's often at heavier doping and lower temperature too. Those values hang on the gap, and on giving electrons and holes the same relaxation time. r²SCAN usually makes a gap too narrow.", "The bands have a gap of 1.46 eV, against a gap of 1.47 eV without spin–orbit coupling.", "Within 0.3 eV of their top, the valence bands have maxima at the zone-boundary point k = (0.5, 0.5, −0.5) (one valley) and at a point near k = (0, 0.47, 0) (2 valleys, 0.24 eV lower). Here k is in the reciprocal axes of the conventional cell. Valleys with a barrier of under 15 meV between them count as one. Where two bands cross, the interpolation can make the crossing look like a valley.", "The sums count the calculated bands' states within 1.2 eV of the band edges, with BoltzTraP2's limit on the Fermi function's argument (fd._FD_XMAX) set to 60. For the second set, our script finds the mean squared velocity at each energy in bins of 0.005 meV, on up to eight randomly shifted k-meshes.", "BoltzTraP2 interpolated the bands from 1,918 k-points that symmetry leaves distinct, and misses further points near the edges by about 1 meV. The crystal's lattice planes lie up to 8.3 Å apart, so each k-point near a band edge was put on a line of 16 across the zone, at right angles to those planes. As a check, the sums were repeated with lines of half as many, and with a Fourier series that is smoother from one line to the next, each time with other random shifts. That changes the given tables of Seebeck coefficients and conductivities by 1% or less, with a coefficient's size taken as at least 86 μV/K and at most 500.", "The undoped values hang on the gap, and the coefficient above all on the assumption that electrons and holes have the same relaxation time. At 900 K they hold only for a perfect crystal, since a real one's defects can outnumber so few carriers. At 300 and 600 K so few carriers cross the gap that they aren't given."]}, "run_times": {"this_property": ["r²SCAN single point (19 atoms, 30 k-points): 14 s on 4 vCPUs (AMD EPYC).", "r²SCAN single point (19 atoms, 100 k-points): 11 s on 16 vCPUs (AMD EPYC).", "r²SCAN single point with band energies, 3 runs (19 atoms, 30 k-points): from 10 s (bands at 17 k-points) to 16 s (bands at 67 k-points) on 16 vCPUs (AMD EPYC), summing to 40 s.", "r²SCAN+SOC single point with band energies, 3 runs (19 atoms, 30 k-points): from 30 s (bands at 22 k-points) to 2.4 min (bands at 188 k-points) on 16 vCPUs, summing to 3.7 min.", "r²SCAN+SOC single point with band energies, 8 runs (19 atoms, 30 k-points): from 2.0 min to 12 min (both of those: bands at 215 k-points) on 16 vCPUs (Intel Xeon), summing to 33 min.", "BoltzTraP2, band interpolation and Boltzmann transport, 3 runs (19 atoms, 12 bands): from 14 s (966 irreducible k-points) to 34 s (1,918 irreducible k-points) on 4 vCPUs (AMD EPYC), summing to 81 s.", "BoltzTraP2, band interpolation and search for valleys (19 atoms, 12 bands, 205 irreducible k-points): 2 s on 4 vCPUs (Intel Xeon).", "Together these used 10 vCPU-hours."]}}